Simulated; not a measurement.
{"formula": "Ag2AlTi2S6", "space_group": "C2/m", "property": "magnetic ground state among collinear orders", "method": {"name": "r²SCAN", "program": "dft", "known_error": "On insulators without a U in our tests, it told rightly whether a magnet has a net moment or is an antiferromagnet in 124 of 135, missed measured ordered moments by 0.4 μB on average, and gave an order to 9 of 22 that really have none. Its competing phases and elements may have used any of our builds. Put on one zero, their energies agreed within 0.13 meV per atom in nine of ten, but about one magnetic run in fifty ended in another state."}, "notes": ["The moments are spins alone, and a site's is that within a sphere whose radius is about 0.4 of its atom's shortest bond."], "caution": "Some of these results are doubtful; see the notes after them.", "values": {"magnetic_order": "antiferromagnetic", "kind_of_order_is_decided_in_this_method": true, "net_moment_μB_per_formula_unit": 0.0, "site_moments_μB": {"Ti": [0.39, -0.39]}, "list_of_orders": [{"order": "the ground state's order (spins opposed in all of the Ti–Ti pairs at 3.72 Å and all at 6.82 Å)", "energy_meV_per_magnetic_atom": -2.5}, {"order": "spins opposed in all of the Ti–Ti pairs at 3.72 Å and none at 6.82 Å", "energy_meV_per_magnetic_atom": -2.0}, {"order": "spins opposed in half of the Ti–Ti pairs at 3.72 Å and none at 6.82 Å", "energy_meV_per_magnetic_atom": -1.9}, {"order": "spins opposed in half of the Ti–Ti pairs at 3.72 Å and all at 6.82 Å", "energy_meV_per_magnetic_atom": -1.7}, {"order": "parallel spins", "energy_meV_per_magnetic_atom": 0}]}, "structure": {"cell": {"a": 6.095, "b": 10.654, "c": 8.071, "beta": 124.49}, "sites": [["Ag", "4g", 0, 0.1433, 0], ["Al", "2c", 0, 0, 0.5], ["Ti", "4h", 0, 0.3502, 0.5], ["S", "4i", 0.4942, 0, 0.719], ["S", "8j", 0.009, 0.1645, 0.3049]], "relaxed_in": "r²SCAN", "starting_structure": "a calculated one from the Alexandria database"}, "ground_state": {"method": "r²SCAN", "program": "dft", "energy_above_hull_meV_per_atom": 76}, "notes_on_the_results": {"notes": ["By their coarse meshes of k-points, the list's energies can be several meV off.", "The crystal's relaxation moved far from the starting structure.", "Spins are parallel out to 3.19 Å, and opposed in all of the Ti–Ti pairs at 3.72 Å.", "This is the lowest state found from 18 collinear starts. The list's distances and energies, per Ti, are from rougher runs with fewer k-points, on the structure relaxed from parallel spins. With the full k-points, and relaxed only where that promised a gain, this state lies 2.4 meV per Ti below parallel spins. Relaxing this order promised next to no gain, so its structure is the one to which the parallel start relaxed. The list leaves out further states, from −0.3 up.", "Without a U, the gap in r²SCAN of a compound with moments on an open d shell can be several times too narrow."]}}